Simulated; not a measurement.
{"formula": "YAg2Te3", "space_group": "C2/m", "property": "relaxed structure and formation energy", "method": {"name": "r²SCAN+rVV10", "program": "dft"}, "notes": ["A learned potential took the relaxation's first steps, and DFT finished it. No distortion of lower symmetry was looked for, except any that an order of spins or orbitals brings, so the crystal may be unstable against one.", "The values with spin–orbit coupling rest on a further run, with no atom moved. All the others leave it out.", "The hull is built from a list of measured and predicted phases of these elements, in the same method. Most of those were relaxed by a learned potential and then loosely by DFT, which in a few left the potential's cell as it was.", "In our tests the cohesive energies of 22 transition metals missed by 0.4 eV per atom on average, and a compound carries its elements' errors in proportion.", "The states at the Fermi level are averaged over about 0.1 eV.", "A label such as Ag1 counts that element's sites, in the structure's order.", "The formation energy is relative to fcc Ag, hcp Y (ferromagnetic in r²SCAN+rVV10, unlike the real metal; the moments lower that metal by about 40 meV per Y atom) and trigonal Te.", "Our list of phases has no other structure of this formula, so none was compared."], "values": {"formation_energy_eV_per_atom": -0.671, "energy_above_hull_meV_per_atom": 78, "cohesive_energy_eV_per_atom": 3.7, "band_gap_eV": 0.0, "states_at_fermi_level_per_eV_per_atom": 0.44, "unenhanced_sommerfeld_coefficient_mJ_per_K2_per_mol_of_atoms": 1.05, "density_g_per_cm3": 6.46, "volume_Å3_per_atom": 29.47, "magnetic_order": "none", "formation_energy_with_spin_orbit_eV_per_atom": -0.673, "band_gap_with_spin_orbit_eV": 0.0, "states_at_fermi_level_with_spin_orbit_per_eV_per_atom": 0.4, "dimensions_of_bonding": 3, "is_polar": false, "nearest_neighbours_Å": {"Ag–Te": 2.76, "Y–Te": 3.01}, "neighbours": {"Ag1": "4 Te (2 at 2.78, 1 at 2.82 and 1 at 2.83 Å), 1 Ag at 2.92 Å and 2 Y at 3.36 Å [AgTe₄ tetrahedron, angles 99 to 118°]", "Ag2": "4 Te (1 at 2.76, 1 at 2.77 and 2 at 2.92 Å), 2 Ag at 2.96 Å and 1 Y at 3.19 Å [AgTe₄ tetrahedron, angles 92 to 119°]", "Y": "6 Te at 3.01 to 3.15 Å and 3 Ag (1 at 3.19 and 2 at 3.36 Å) [YTe₆ octahedron, angles 77 to 102°]", "Te1": "2 Ag at 2.82 and 2.83 Å and 2 Y at 3.01 Å", "Te2": "3 Ag (1 at 2.77 and 2 at 2.92 Å) and 3 Y (1 at 3.13 and 2 at 3.15 Å)", "Te3": "3 Ag (1 at 2.76 and 2 at 2.78 Å) and 1 Y at 3.09 Å"}, "lowest_mixture_of_other_formulas": [{"formula": "Ag2Te", "space_group": "P2_1/c", "share_of_atoms": 0.5, "formation_energy_eV_per_atom": -0.081, "structure_is_from": "the Materials Project"}, {"formula": "Y2Te3", "space_group": "Fddd", "share_of_atoms": 0.278, "formation_energy_eV_per_atom": -1.685, "structure_is_from": "the Materials Project"}, {"formula": "YTe3", "space_group": "Cmcm", "share_of_atoms": 0.222, "formation_energy_eV_per_atom": -1.081, "structure_is_from": "the Materials Project"}], "energy_above_that_mixture_meV_per_atom": 78}, "structure": {"cell": {"a": 21.99, "b": 4.214, "c": 7.658, "beta": 94.67}, "sites": [["Ag", "4i", 0.0423, 0, 0.1569], ["Ag", "4i", 0.2945, 0, 0.5575], ["Y", "4i", 0.3486, 0, 0.9565], ["Te", "4i", 0.0856, 0, 0.8198], ["Te", "4i", 0.2448, 0, 0.2134], ["Te", "4i", 0.4195, 0, 0.6252]], "relaxed_in": "r²SCAN+rVV10", "before_relaxation": {"source": "a calculated one from the Alexandria database", "space_group": "C2/m", "cell": {"a": 22.173, "b": 4.279, "c": 7.788, "beta": 95}, "sites": [["Ag", "4i", 0.0426, 0, 0.1588], ["Ag", "4i", 0.294, 0, 0.559], ["Y", "4i", 0.3486, 0, 0.9534], ["Te", "4i", 0.0862, 0, 0.8256], ["Te", "4i", 0.2457, 0, 0.2127], ["Te", "4i", 0.419, 0, 0.6276]]}}, "notes_on_the_results": {"notes": ["Through its 4 Te, Ag1 shares edges with 1 Ag and 2 Y, and corners with 4 Ag (Ag–Te–Ag 99 to 111°) and 2 Y. Through its 4 Te, Ag2 shares a face with 1 Y, edges with 2 Ag, and corners with 4 Ag (Ag–Te–Ag 92 to 111°) and 7 Y. Through its 6 Te, Y shares a face with 1 Ag, edges with 2 Ag and 4 Y, and corners with 9 Ag.", "No lower state came from starting with parallel spins."], "on_the_method": {"known_error": "On compounds with a large volume per atom in our tests, it missed measured formation enthalpies by 0.06 eV per atom and volumes by 1.7% on average. Its competing phases and elements may have used any of our builds. Put on one zero, their energies agreed within 0.13 meV per atom in nine of ten, but about one magnetic run in fifty ended in another state."}}, "run_times": {"relaxation_and_ground_state": ["The learned potential PET-MAD, first guess at the structure, which DFT may not use (12 atoms): 12 s on 4 vCPUs (Intel Xeon).", "r²SCAN+rVV10 single point (12 atoms, 36 k-points, spin-polarised): 36 s on 4 vCPUs (Intel Xeon).", "r²SCAN+rVV10 single point, 4 runs (12 atoms): from 6 s (135 k-points, light settings) to 10 s (135 k-points, spin-polarised, light settings) on 16 vCPUs (AMD EPYC), summing to 34 s.", "r²SCAN+rVV10 relaxation (12 atoms, 135 k-points, 5 steps): 14 s on 16 vCPUs (AMD EPYC).", "r²SCAN+rVV10 single point with band energies (12 atoms, 144 k-points, bands at 225 k-points): 15 s on 16 vCPUs (AMD EPYC).", "r²SCAN+rVV10 single point with density of states (12 atoms, 64 k-points, 512-point k-mesh for the density of states): 11 s on 16 vCPUs (AMD EPYC).", "r²SCAN+rVV10+SOC single point with density of states (12 atoms, 64 k-points, 512-point k-mesh for the density of states): 50 s on 16 vCPUs (AMD EPYC).", "Together these used 36 vCPU-minutes."]}}